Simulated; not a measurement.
{"formula": "Ca2InBi3", "space_group": "C2/c", "property": "plasma frequency and Fermi velocity", "method": {"name": "r²SCAN+rVV10", "program": "The DFT code and BoltzTraP2 26.3.1", "known_error": "In our tests on 28 metals, its plasma frequencies missed the measured ones by 13% in the median and were mostly too high, most of all in the magnets Fe and FeSn, at 1.7 and 2.6 times the measured."}, "notes": ["BoltzTraP2 interpolated the bands from 11393 irreducible k-points. The sums over the Fermi surface are at 300 K, without spin–orbit coupling. The plasma frequency is Drude's, unscreened. All electrons are taken to have one mean free path λ, which isn't calculated. Correlations that make electrons heavier are left out."], "values": {"plasma_frequency_eV": 3.57, "rms_fermi_velocity_1e5_m_per_s": 5.8, "resistivity_times_mean_free_path_1e-16_ohm_m2": 25.4, "lowest_plasma_frequency_eV": 2.41, "highest_plasma_frequency_eV": 4.43, "resistivity_times_mean_free_path_along_best_axis_1e-16_ohm_m2": 19.1, "resistivity_times_mean_free_path_along_worst_axis_1e-16_ohm_m2": 42.8}, "structure": {"cell": {"a": 17.32, "b": 6.447, "c": 6.54, "beta": 99.84}, "sites": [["Ca", "8f", 0.158, 0.1374, 0.0681], ["In", "4e", 0, 0.4859, 0.25], ["Bi", "4e", 0, 0.9908, 0.25], ["Bi", "8f", 0.1804, 0.3695, 0.5783]], "relaxed_in": "r²SCAN+rVV10", "starting_structure": "a calculated one from the Alexandria database"}, "ground_state": {"method": "r²SCAN+rVV10", "program": "dft", "energy_above_hull_meV_per_atom": 116, "magnetic_order": "none"}, "notes_on_the_results": {"notes": ["The plasma frequency is 4.43 eV at 7° from c, 3.57 along b and 2.41 at 7° from the normal to the bc plane, with a root mean square of 3.57. On their own k-mesh, these sums have 0.43 states per eV and atom at the Fermi level.", "The resistivity times λ is 19.1 × 10⁻¹⁶ Ω m² at 12° from c, 23.7 along b and 42.8 at 12° from the normal to the bc plane, with a harmonic mean of 25.4."]}, "run_times": {"this_property": ["r²SCAN+rVV10 single point with band energies, 17 runs (12 atoms, 120 k-points): from 19 s (bands at 70 k-points) to 3.2 min (bands at 1,891 k-points) on 16 vCPUs, summing to 30 min.", "BoltzTraP2, band interpolation and Boltzmann transport, 4 runs (12 atoms): from 3 s (6 bands, 70 irreducible k-points) to 10 s (7 bands, 1,214 irreducible k-points) on 4 vCPUs (AMD EPYC), summing to 23 s.", "BoltzTraP2, band interpolation and Boltzmann transport, 2 runs (12 atoms): 34 s (6 bands, 3,783 irreducible k-points) and 7.4 min (7 bands, 11,393 irreducible k-points) on 32 vCPUs (AMD EPYC).", "Together these used 12 vCPU-hours."]}}